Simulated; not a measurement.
{"formula": "TaNi4Ga3", "space_group": "R-3m", "property": "Bader charges", "method": {"name": "r²SCAN, with Bader's analysis of the density", "program": "our DFT code", "known_error": "In our tests on over 100 crystals, our DFT code's and VASP's mean charges of an element differed by 0.01 e in the median, and by about 0.3 e at most, in perchlorates, where our DFT code's match a calculation with all the electrons."}, "notes": ["Sites are numbered by element in the order of the structure's list, and are given only where an element's atoms differ by 0.05 e or more.", "A Bader charge is not an oxidation state: in a salt it's usually smaller, and in an alloy it also counts how the atoms share the space.", "Our own script averages the atoms' charges, and gives any maximum of the density on a bond between two like atoms of a non-metal or metalloid to those atoms.", "Electrons between the atoms, as in an electride, count as an atom's unless the density has a maximum there.", "The values leave out spin–orbit coupling."], "values": {"mean_charges_e": {"Ta": 1.25, "Ni": -0.48, "Ga": 0.23}, "charges_of_unlike_sites_e": {"Ni1": -0.38, "Ni2": -0.59, "Ga1": 0.36, "Ga2": 0.17}, "mean_basin_volumes_Å3": {"Ta": 13.2, "Ni": 12.5, "Ga": 12.4}}, "structure": {"cell": {"a": 4.122, "c": 20.488}, "sites": [["Ta", "3a", 0, 0, 0], ["Ni", "6c", 0, 0, 0.1256], ["Ni", "6c", 0, 0, 0.3807], ["Ga", "3b", 0, 0, 0.5], ["Ga", "6c", 0, 0, 0.2524]], "relaxed_in": "r²SCAN", "starting_structure": "a calculated one from the Alexandria database"}, "ground_state": {"method": "r²SCAN", "program": "our DFT code", "energy_above_hull_meV_per_atom": 76, "magnetic_order": "none"}, "run_times": {"this_property": ["Our DFT code, r²SCAN single point with Bader charges (8 atoms, 864 k-points): 75 s on 4 vCPUs (Intel Xeon)."]}}